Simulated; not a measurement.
{"step": "AlH(CH2CHCH2)* → AlH* + CH2CHCH2*", "face": "Ni₂Al₃(10-11)", "about": "Part of a network of reactions for the thermal atomic layer deposition of Ni2Al3 on itself. The slab was cut from the crystal at rev-vdW-DF2's lattice (a = 4.023, c = 4.895 Å), and is 8.5 Å thick, with its lowest 56% of atoms held and Al outermost. In rev-vdW-DF2 it had the lowest surface energy of 27 endings of 9 low-index faces that aren't polar, each in its smallest cell, at chemical potentials midway between those of the film's equilibria with its two neighbouring solids. In rev-vdW-DF2's tests of this slab with Cl, CO and an adatom, a finer k-mesh than the energies' moved an energy of adsorption by up to 0.01 eV (0.9%), a wider cell (where the site was the same) by 0.01 eV (0.9%), and more held layers by 0.04 eV (2.9%), where the percentages are of those energies' mean size.", "method": "Plane-wave PAW DFT in our DFT code. rev-vdW-DF2 made the structures and vibrations, from starts that learned potentials proposed, and r²SCAN+rVV10, optB88-vdW and RPBE are single points on those structures. optB88-vdW is close kin to rev-vdW-DF2, so their agreement shows little, and RPBE has no dispersion, so it binds large fragments too weakly. A star marks what is adsorbed. Each fragment is alone in its cell on a clean face, where a film that grows is crowded and rough. Energies are electronic, with no zero-point energy unless they say so. The slab is Al60Ni30, with its lowest 50 atoms held, in a cell of 1.21 nm² by 25 Å, with a dipole correction. Its k-mesh is 2×2 shifted for structures and 3×3 for energies, which are extrapolated from a Gaussian smearing of 0.2 eV. Each energy had a search for lower electronic states. rev-vdW-DF2's also tested for a magnet, and the other methods have spin only where it found one. Wavenumbers are with the slab held still, so by the reduced mass the stretch of a bond to one of its atoms is too low, by up to about half where that atom is much the lighter. Reactants and products are each at their lowest found, and apart, from runs that aren't among those timed here. Atoms count as bonded within 1.22 times the sum of their covalent radii plus 0.1 Å, and hollows of different stacking aren't told apart.", "search": "The learned potential PET-MAD began 32 scans, and refined the lowest, which it also tried at 24 other places. Another learned potential climbed from 32 copies of the lowest tops. A second search began from a low pose of AlH(CH2CHCH2)* that DFT had relaxed. DFT tried 3 of the lowest paths, and a lower one may exist. Moves between sites and conformers are taken to be faster than the step. One calculator jumped between all these structures, which is the likely cause of any warning on its trajectory's energy.", "known_errors": ["Against 15 barriers of small molecules on Ru, Rh, Ir and NiAl, derived from measurements (three are those of functionals that match molecular beams, one of them RPBE), the mean absolute error was 0.41 eV (46% of the mean size) in rev-vdW-DF2, 0.50 (55%) in r²SCAN+rVV10, 0.35 (39%) in optB88-vdW and 0.16 (18%) in RPBE. On average rev-vdW-DF2 put the 7 from the gas 0.56 eV (77%) too low, the 5 splittings on the surface 0.29 eV (31%) too low and the 3 recombinations 0.28 eV (22%) too high. In rev-vdW-DF2, 29 differences between them of over 0.2 eV (0.87 on average) were 58% off, and 86% had the right sign. So rev-vdW-DF2 missed our pass mark (0.2 eV and 25%, with differences under 50% off and 85% right in sign). RPBE met it. Trends between faces are barely tested. No measured case had a halogen, a precursor or a large ligand, or was on Mo or a silicide.", "In all 26 whole reactions that were checked against tabulated enthalpies (of metal halides, carbonyls and RuO₄), all four methods put the way from the gaseous precursor to the film too far uphill, by a mean 1.6 to 1.9 eV a molecule (47% to 57% of the mean size). Their spread doesn't show this error, and how it's shared among the steps is unknown.", "A random 162 steps were searched again on PET-MAD alone, about three times as hard and from another seed. In rev-vdW-DF2 its top was over 0.1 eV lower (about 14% of a typical barrier) in 24, and that much higher in 11. Only 10 of the lower ones were converged saddles that lead to the products, and those were at most 0.5 eV lower.", "As a test of the program alone, VASP made r²SCAN+rVV10 single points on the same structures for 1099 steps of smaller fragments without spin. Its barriers differed from our DFT code's by a mean 0.004 eV (0.6% of their mean size), and by at most 0.03."], "outcome": "The top is a saddle that was converged on DFT's forces, with a negative curvature along its mode. DFT relaxations from its two sides gave the structures before and after it. Those could stop at 0.05 eV/Å, so either may be a shelf and no true minimum.", "top_above_the_reactants_eV": {"rev-vdW-DF2": 0.7, "r²SCAN+rVV10": 0.85, "optB88-vdW": 0.68, "RPBE": 0.6, "range": "0.25 eV, 35% of their mean size (0.17 eV without RPBE)"}, "reaction_energy_eV": {"rev-vdW-DF2": -0.32, "r²SCAN+rVV10": -0.25, "optB88-vdW": -0.38, "RPBE": -0.34, "range": "0.13 eV, 40% of their mean size (0.13 eV without RPBE)", "signs": "agree"}, "rates": {"about": "By transition-state theory, at kT/h over the highest in free energy of the top and the two sides, with no tunnelling, diffusion or count of equivalent paths. Where two fragments meet, a constant is per site, and is to be multiplied by both coverages. The adsorbate's atoms vibrate harmonically on a rigid slab, with imaginary modes and those under 50 cm⁻¹ raised to that, which understates the entropy of what is loosely bound.", "°C": [200, 300, 400], "forward": {"rev-vdW-DF2_zero_point_change_to_the_top_eV": 0.01, "rev-vdW-DF2_prefactor_over_the_top_at_300_°C_per_s": "5.6e+13", "log10_rate_constant_per_s": {"rev-vdW-DF2": [6.1, 7.5, 8.5], "r²SCAN+rVV10": [4.5, 6.2, 7.3], "optB88-vdW": [6.3, 7.6, 8.6], "RPBE": [7.1, 8.4, 9.2], "range": [2.6, 2.2, 1.9], "range_without_RPBE": [1.8, 1.4, 1.3]}}, "backward": {"rev-vdW-DF2_zero_point_change_to_the_top_eV": 0.04, "rev-vdW-DF2_prefactor_over_the_top_at_300_°C_per_s": "4.1e+13", "log10_rate_constant_per_s": {"rev-vdW-DF2": [2.3, 4.3, 5.7], "r²SCAN+rVV10": [1.4, 3.6, 5.1], "optB88-vdW": [1.9, 4.0, 5.4], "RPBE": [3.2, 5.0, 6.3], "range": [1.8, 1.4, 1.2], "range_without_RPBE": [0.9, 0.7, 0.6]}}}, "in_rev-vdW-DF2": {"apart": {"AlH(CH2CHCH2)*": "Al to 4 Al; C to 1 Al (×2); H to 1 Al", "AlH*": "Al to 4 Al", "CH2CHCH2*": "C to 1 Al (×3)"}, "along_the_path": {"before": {"eV_against_the_top_on_the_structures_mesh": -0.15, "parting_Al1–C7_Å": 2.07, "bonded": "Al to 3 Al; C to 1 Al; H to 1 Al"}, "top": {"eV_against_the_top_on_the_structures_mesh": 0.0, "parting_Al1–C7_Å": 2.85, "bonded": "Al to 4 Al; C to 1 Al; H to 1 Al"}, "after": {"eV_against_the_top_on_the_structures_mesh": 0.0, "parting_Al1–C7_Å": 3.11, "bonded": "Al to 4 Al; C to 1 Al; H to 1 Al"}}, "at_the_top": {"bonds_to_the_slab_Å": {"Al1–Al(s)": [2.68, 2.7, 2.72, 2.83], "C2–Al(s)": [2.08], "H10–Al(s)": [1.73]}, "own_bonds_Å": {"C2–C5": 1.46, "C5–C7": 1.36, "Al1–H10": 1.75}, "bader_charge_e": -1.04, "bader_charges_e": {"Al1": 0.52, "C2": -0.57, "C5": -0.03, "C7": -0.16}, "work_function_eV": {"clean": 3.87, "with_it": 3.96}, "largest_move_of_a_slab_atom_Å": 0.5, "wavenumbers_cm-1": "37 60 98 119 139 171 197 224 340 445 526 644 693 797 930 969 985 1012 1131 1183 1272 1311 1369 1415 1550 2916 2978 3000 3031 3117", "structure_Å": "Al1 0.00 0.00 1.82; C2 -4.35 0.45 2.40; H3 -4.48 -0.58 2.76; H4 -5.27 1.02 2.61; C5 -3.18 1.10 2.99; H6 -3.13 2.19 2.89; C7 -2.14 0.50 3.64; H8 -2.16 -0.57 3.86; H9 -1.38 1.10 4.13; H10 -0.87 -1.52 1.74; Al(s) 1.08 1.65 -0.02; Al(s) -1.16 -1.90 0.07; Al(s) -1.57 1.18 0.00; Al(s) 1.89 -0.95 0.11; Al(s) -4.41 0.32 0.33"}}, "doubts": ["Some of these results are doubtful; see the notes after them."], "notes_on_the_results": {"doubts": ["On a rigid slab the saddle has no imaginary mode, so its lowest one is left out of the rates."]}, "run_times": ["a search for a fragment's poses with the learned potential PET-MAD (100 atoms): 1,589 s on 16 vCPUs (Intel Xeon).", "a search for a step's saddles with the learned potential PET-MAD, 2 runs (100 atoms): 1,175 to 1,450 s each on 16 vCPUs (Intel Xeon).", "rev-vdW-DF2 search for a saddle and its ends in our DFT code, with the learned potential PET-MAD choosing the steps, 3 runs (100 atoms): 333 to 3,192 s each on 16 vCPUs (AMD EPYC, Intel Xeon).", "rev-vdW-DF2 relaxation of a slab in our DFT code (90 atoms): 31 s on 16 vCPUs (AMD EPYC).", "rev-vdW-DF2 single point on a slab in our DFT code, with a search for lower electronic states, 3 runs (90 to 100 atoms): 43 to 650 s each on 16 vCPUs (Intel Xeon).", "r²SCAN+rVV10 single point on a slab in our DFT code, with a search for lower electronic states, 2 runs (90 to 100 atoms): 135 to 174 s each on 16 vCPUs (AMD EPYC).", "optB88-vdW single point on a slab in our DFT code, with a search for lower electronic states, 2 runs (90 to 100 atoms): 32 to 49 s each on 16 vCPUs (AMD EPYC).", "RPBE single point on a slab in our DFT code, with a search for lower electronic states, 2 runs (90 to 100 atoms): 34 to 42 s each on 16 vCPUs (AMD EPYC).", "searches for saddles and their ends with a learned potential, and not DFT (100 atoms): 27 s on one shared H100.", "rev-vdW-DF2 force constants of an adsorbate by finite differences in our DFT code, 2 runs (100 atoms): 425 to 727 s each on 16 vCPUs (AMD EPYC, Intel Xeon)."]}